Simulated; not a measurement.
{"formula": "Ba2AlO3F", "space_group": "P4/nmm", "property": "band gap", "method": {"name": "HSE06, without phonons or spin–orbit coupling, but for the values that name the coupling", "program": "dft", "known_error": "In our tests on crystals other than halides to which it gave 4 to 6 eV, HSE06 missed 14 measured band gaps by 0.4 eV on average, nearly always too narrow, and 28 edges of absorption by as much, either way."}, "structure": {"origin_choice": 2, "cell": {"a": 3.856, "c": 14.213}, "sites": [["Ba", "2c", 0.25, 0.25, 0.102], ["Ba", "2c", 0.25, 0.25, 0.3767], ["Al", "2c", 0.25, 0.25, 0.776], ["O", "2c", 0.25, 0.25, 0.9032], ["O", "4f", 0.75, 0.25, 0.248], ["F", "2c", 0.25, 0.25, 0.5742]], "relaxed_in": "r²SCAN", "starting_structure": "a calculated one from the Open Quantum Materials Database"}, "values": {"band_gap_eV": 4.45, "gap_type": "indirect", "valence_top_at": "A", "conduction_bottom_at": "Γ", "least_direct_gap_eV": 5.04, "least_direct_gap_at": "Γ", "band_gap_with_spin_orbit_eV": 4.46}, "ground_state": {"method": "r²SCAN", "program": "dft", "energy_above_hull_meV_per_atom": 88, "band_gap_eV": 3.4, "magnetic_order": "none"}, "notes_on_the_results": {"notes": ["The gap with spin–orbit coupling is HSE06's, plus the 0.01 eV that the coupling adds to the gap in r²SCAN on this structure."]}, "run_times": {"this_property": ["HSE06 single point with band energies (14 atoms, 36 k-points, bands at 2 k-points): 12 s on 16 vCPUs (AMD EPYC).", "r²SCAN+SOC single point with band energies (14 atoms, 50 k-points, with a search for the band edges over many further k-points): 14 s on 16 vCPUs (AMD EPYC).", "Together these used 6.9 vCPU-minutes.", "Of these, the runs added for a study of the band edges with spin–orbit coupling (methods run: r²SCAN+SOC) used 3.7 vCPU-minutes.", "A calculation may also rest on runs that weren't added for it."]}}